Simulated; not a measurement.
{"formula": "CaIn2S4", "space_group": "Cccm", "property": "point defect", "of": {"defect": "interstitial In"}, "method": {"name": "r²SCAN supercell at one k-point, searched from several starting structures in PBEsol, corrected for its size, and set against HSE06's band edges", "program": "VASP 6.6.1, with our DFT code for the band edges and the permittivity, and pydefect 0.10.1 for the correction"}, "notes": ["Charges from +3 to +1 were calculated, in a supercell of 56 atoms whose images lie 12.1 Å apart. There, at one mean-value k-point, away from Γ, VASP relaxed six defect structures with PBEsol, and then, with r²SCAN, the best at each charge that the defect held. A relaxation stops, often at its first step in the second functional, once it is predicted to gain under 4 meV more in the first or 8 meV in the second, and that gain is counted. One that runs out of steps may have up to 50 meV left. The size correction (after Kumagai and Oba) uses a static permittivity of 10.2 to 14.9 by axis.", "The remaining notes are on the crystal's structure and ground state.", "The gap in r²SCAN is typically 20 to 30% too narrow, by our tests."], "caution": "Some of these results are doubtful; see the notes after them.", "values": {"host_band_gap_eV": 3.11, "stable_charges": [3, 2, 1, 0], "further_charges_may_be_stable": true, "transition_levels": [{"charges": "+3/+2", "above_valence_band_eV": 0.63, "below_conduction_band_eV": 2.48}, {"charges": "+2/+1", "above_valence_band_eV": 0.67, "below_conduction_band_eV": 2.44}, {"charges": "+1/0", "above_valence_band_eV": 3.08, "below_conduction_band_eV": 0.02, "kind": "shallow donor"}], "formation_energy_with_fermi_level_at_valence_band_top_eV": {"+3": -2.14, "+2": -1.51, "+1": -0.84, "0": 2.24}, "formation_energy_with_fermi_level_in_mid_gap_eV": 0.71, "growth_for_these_energies": {"favours_the_defect": "most", "chemical_potentials_from_elements_at_0_K_eV": {"In": -0.38}, "in_equilibrium_with": ["the phases into which the crystal would decompose, in its place", "solid In₂S₃ from the Materials Project", "solid InS from the Materials Project"]}, "opposite_growth": {"chemical_potentials_from_elements_at_0_K_eV": {"In": -1.92}, "in_equilibrium_with": ["the phases into which the crystal would decompose, in its place", "elemental S", "solid In₂S₃ from the Materials Project"], "adds_to_formation_energy_eV": 1.54}, "unpaired_electrons": {"+3": 0, "+2": 1, "+1": 0}, "capture_of_a_carrier": {"charge_before": 2, "captures": "electron", "zero_phonon_line_eV": 2.44, "relaxation_energy_eV": 0.4, "mean_phonon_energy_meV": 28, "huang_rhys_factor": 14.2, "classical_barrier_to_nonradiative_capture_eV": 2.59, "emission_peak_if_radiative_eV": 2.04, "emission_width_at_300_K_eV": 0.36}}, "structure": {"cell": {"a": 6.544, "b": 10.208, "c": 10.259}, "sites": [["Ca", "4a", 0, 0, 0.25], ["In", "8l", 0.0036, 0.2813, 0], ["S", "8k", 0.25, 0.25, 0.1818], ["S", "8l", 0.2117, 0.9292, 0]], "relaxed_in": "r²SCAN", "starting_structure": "a calculated one from the Open Quantum Materials Database"}, "ground_state": {"method": "r²SCAN", "program": "our DFT code", "energy_above_hull_meV_per_atom": 41, "magnetic_order": "none"}, "notes_on_the_results": {"notes": ["Aligned by the mean electrostatic potential, HSE06's valence-band top lies 0.39 eV below r²SCAN's, and its conduction-band bottom 0.09 eV above r²SCAN's, whose gap is 2.63 eV with the supercell's settings. Unless it is said below, a deep level stays put while those edges move, so its depth changes by that edge's shift.", "The level (+1/0) is shallow: no supercell had that charge, and a hydrogen-like model with a calculated band mass of 0.3 free-electron masses binds it by roughly 0.024 eV.", "At a charge of +3, it has 6 S at 2.69 to 2.94 Å. At a charge of +2, with one unpaired electron and 44% of the atoms' spin on one In, it has 8 S at 3.01 to 3.20 Å, 4 In at 3.59 Å and 2 Ca at 3.60 Å. At a charge of +1, it has 8 S at 3.12 to 3.25 Å, 2 Ca at 3.49 Å and 4 In at 3.55 Å.", "These energies put the crystal 41 meV per atom above its competing phases of other formulas, so it is taken as level with them, which narrows the chemical potentials' range or fixes them. From its element at 0 K, whatever else that would form, it costs 0.38 eV less.", "At a charge of +2 the defect can capture an electron from the conduction-band bottom, which frees 2.44 eV. The atoms then move, by 2.4 amu^½ Å in mass-weighted distance, and give 0.40 eV to phonons, so the emission peaks at 2.04 eV. Of that relaxation, 0.14 eV is the correction for the cell's size, mostly for the ions' polarisation beyond it. The motion and its forces are only those within the cell. By the forces that set off that motion, the phonons' mean energy is 28 meV, and so the Huang–Rhys factor is 14. That makes the band 0.25 eV wide at half its height in the cold, and 0.36 eV at 300 K. The two states' parabolas cross 2.6 eV up, which is the classical barrier to capture without light. Any error in HSE06's gap passes into these energies. Stiff modes rule the phonons' mean energy, so the Huang–Rhys factor is a lower bound. In our tests in GaN, this method's emission peaks were 0.15 to 0.9 eV too low.", "No run was made at a charge of 0, so a deeper state there isn't ruled out. No run was made at a negative charge, since the search stops where PBEsol shows no level of the defect's own for more electrons, so such a state isn't ruled out. No search was made for a distortion that traps its electron on the host's atoms, and one so light is taken to stay free.", "With the Fermi level less than 0.84 eV above the valence-band top its energy is below zero, so it would form until it had pushed the Fermi level back.", "The size correction reaches 1.7 eV, so the energy at a charge of +3 is less sure. The charge +2 is stable by only 0.02 eV, which is within this method's error, so it may not be stable at all. Each charge's spin was chosen at a k-point that splits degenerate levels, and in PBEsol unless another came close there, so a higher one may be the true one. Only its likeliest places were calculated, so a lower one may have been missed. Only the nearest neighbours are listed, so longer bonds may be left out. HSE06 often makes so wide a gap too narrow, by a few tenths of an eV or, in the widest, by over 2 eV, so levels may lie further from one edge or both than is given, and one just inside the true gap may be missed. The edges' error also passes into the formation energies of charged states, and of those with a shallow or localised carrier."], "on_the_method": {"known_error": "This sort of defect wasn't checked systematically, but donors' levels deeper than 0.1 eV were 0.4 eV from measured ones on average, and anion vacancies' 0.6 eV; formation energies were 0.5 eV off for Schottky and Frenkel pairs, nearly all in halides, and a like calculation of neutral oxygen vacancies was 0.8 eV off."}}, "run_times": {"this_property": ["Our DFT code, r²SCAN single point (14 atoms, 32 k-points): 16 s on 4 vCPUs (Intel Xeon).", "Our DFT code, HSE06 single point with band energies (14 atoms, 32 k-points, bands at 4 k-points): 4.3 min on 16 vCPUs (Intel Xeon).", "Our DFT code, r²SCAN single point with band energies (14 atoms, 75 k-points, bands at 4 k-points): 28 s on 4 vCPUs (Intel Xeon).", "Our DFT code, r²SCAN DFPT Γ-point phonons, permittivity and Born charges with their ground state (14 atoms, 48 k-points, further k-points of its own for the field's response): 32 s on 16 vCPUs (AMD EPYC).", "pydefect, finite-size charge corrections, 11 runs: 2 to 3 s each on 4 vCPUs, summing to 28 s.", "Its runs, timed or not, include those on the perfect crystal, and any on an element, but not those behind its hull of competing phases."]}}